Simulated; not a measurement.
{"formula": "SrIrF6", "space_group": "R-3", "property": "refractive index and optical absorption", "method": {"name": "r²SCAN by independent particles, moved to HSE06's gap, without excitons, local fields, phonons or spin–orbit coupling", "program": "dft", "known_error": "We have no test on magnets, and in our tests on 54 other crystals with direct gaps over 1.2 eV, it missed the refractive index measured below the gap by 3% on average."}, "notes": ["Spin–orbit coupling, which is left out, may change the gap and this spectrum.", "The onsets share the error of HSE06's gap. In our one test on a magnet of a 4d or 5d metal HSE06's gap was about 2 eV wider than the measured one, and in 44 magnetic insulators of 3d metals it missed by 0.7 eV on average.", "Coordinates of k are in the reciprocal axes of the conventional cell.", "The remaining notes are on the crystal's structure and ground state.", "With spin–orbit coupling a gap in r²SCAN is usually too narrow, so it needn't be nearer the real one than the gap without.", "The magnetic orders were compared without spin–orbit coupling, which is strong on Ir, and can change which is lowest.", "r²SCAN can choose the wrong magnetic order, or give one to a crystal that really has none."], "caution": "Some of these results are doubtful; see the notes after them.", "values": {"refractive_index_at_long_wavelengths": 1.57, "electronic_permittivity": 2.47, "refractive_index_at_589_nm": 1.68, "refractive_index_at_589_nm_by_polarisation": {"across c": 1.64, "along c": 1.76}, "birefringence_at_long_wavelengths": 0.026, "birefringence_at_589_nm": 0.127, "abbe_number": null, "onset_of_direct_absorption_at_1_per_μm_eV": 2.2, "onset_above_band_gap_eV": 0.09, "onset_of_direct_absorption_at_10_per_μm_eV": 5.72, "direct_absorption_at_589_nm_per_μm": 0, "efficiency_of_an_ideal_solar_cell_0.5_μm_thick_by_direct_absorption_percent": 4.4}, "structure": {"cell": {"a": 5.365, "c": 15.367}, "sites": [["Sr", "3a", 0, 0, 0], ["Ir", "3b", 0, 0, 0.5], ["F", "18f", 0.0526, 0.3659, 0.2417]], "relaxed_in": "r²SCAN", "starting_structure": "a calculated one, made by putting other elements into a structure from the Materials Project or the Crystallography Open Database and relaxing it with the learned potential PET-OMat"}, "ground_state": {"method": "r²SCAN", "program": "dft", "energy_above_hull_meV_per_atom": 34, "magnetic_order": "ferromagnetic", "kind_of_order_is_decided_in_this_method": false}, "notes_on_the_results": {"notes": ["Every transition is moved up by 1.61 eV, which makes the least direct gap 2.20 eV, as in HSE06. The band gap in HSE06 is 2.11 eV, and without phonons nothing is absorbed between the two.", "The transition across r²SCAN's least direct gap, at the zone-boundary point k = (0.5, 0, 0.5), is forbidden or nearly so: its Kane energy 2|p|²/m is under 0.01 eV. No transition at that point up to 3.0 eV higher has a mean Kane energy of 1 eV.", "Up to 9 eV, the mean ε₂, smoothed, has peaks of 2.0 at 6.0 eV and 0.14 at 7.2 eV.", "The mean index doesn't rise from 656 nm to 486, where it is 1.62 and 1.53, so it has no Abbe number.", "Sunlight (AM1.5G) offers 12.4 mA/cm² above the band gap of 2.11 eV, of which a film 500 nm thick on a mirror, with no reflection at its front, absorbs 2.7 by direct transitions. With only the radiative loss of a perfect absorber with that gap, a film's efficiency would be 4.4%. That is as uncertain as the absorption near the edge.", "The shift exceeds the gap that it corrects, so the strength of the absorption near the edge is uncertain. Where that absorption is strong, the index is uncertain too, even at long wavelengths. In a magnet one shift for all transitions is crude, and those within an ion's own shell, which colour many such crystals, are missing. If p, d or f levels of Ir form a band edge, spin–orbit coupling mixes them, which can brighten a weak or forbidden transition, though not one that parity forbids.", "The remaining notes are on the crystal's structure and ground state.", "The crystal lies 34 meV per atom above another structure of this formula, one built by analogy with a form of BaIrF₆, in space group P-1.", "The magnetic order is undecided, since the lowest states are too close to rank with confidence.", "The gap depends on the order: in r²SCAN and on the same k-points, another state, with opposed spins and no net moment, has a gap that is 0.09 eV wider.", "Without a U, the gap in r²SCAN of a compound with moments on an open d shell can be several times too narrow.", "Spin–orbit coupling takes the ground state's largest spin moment from 0.52 to 0.33 μB."]}, "run_times": {"this_property": ["HSE06 single point with band energies (8 atoms, 4×4×4 k-mesh, bands at 1 k-point, spin-polarised): 22 s on 16 vCPUs (AMD EPYC).", "r²SCAN single point with independent-particle optics, 2 runs (8 atoms, 400 k-points, spin-polarised): 37 s (1 k-point for the optics, 22 empty bands) and 4.8 min (37 empty bands) on 4 vCPUs (AMD EPYC).", "Together these used 27 vCPU-minutes."]}}